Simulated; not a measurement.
{"formula": "Ba5Mg4In", "space_group": "P4/mmm", "property": "electric field gradients and quadrupole couplings", "method": {"name": "r²SCAN", "program": "dft", "known_error": "In our tests on 74 crystals, 83 quadrupole couplings of various elements lay typically 10% from the measured ones, and within 25% four times in five, though small ones can be far off."}, "notes": ["The gradients are for atoms at rest. Vzz is the tensor's principal value of largest size. A coupling is the size of eQVzz/h, for the isotope's tabulated quadrupole moment Q (Stone, IAEA, INDC(NDS)-0833, 2021). A site's number counts its element's sites in the structure's order.", "Spin–orbit coupling is left out, which can move the gradients at and beside In. In our tests it moved some heavy elements' by next to nothing, and Bi's in Bi₂Se₃ by over half."], "caution": "Some of these results are doubtful; see the notes after them.", "structure": {"cell": {"a": 4.342, "c": 21.883}, "sites": [["Ba", "1a", 0, 0, 0], ["Ba", "2g", 0, 0, 0.203], ["Ba", "2g", 0, 0, 0.4072], ["Mg", "2h", 0.5, 0.5, 0.1006], ["Mg", "2h", 0.5, 0.5, 0.3037], ["In", "1d", 0.5, 0.5, 0.5]], "relaxed_in": "r²SCAN", "starting_structure": "a calculated one from the Alexandria database"}, "values": {"sites": {"Ba1": {"Vzz_1e21_V_per_m2": -0.9, "asymmetry": 0.0, "isotope": "137Ba", "quadrupole_coupling_size_MHz": 5.15, "highest_NQR_line_MHz": 2.57}, "Ba2": {"Vzz_1e21_V_per_m2": -1.56, "asymmetry": 0.0, "isotope": "137Ba", "quadrupole_coupling_size_MHz": 8.88, "highest_NQR_line_MHz": 4.44}, "Ba3": {"Vzz_1e21_V_per_m2": 2.12, "asymmetry": 0.0, "isotope": "137Ba", "quadrupole_coupling_size_MHz": 12.1, "highest_NQR_line_MHz": 6.05}, "Mg1": {"Vzz_1e21_V_per_m2": -0.01}, "Mg2": {"Vzz_1e21_V_per_m2": 0.21, "asymmetry": 0.0, "isotope": "25Mg", "quadrupole_coupling_size_MHz": 0.987, "highest_NQR_line_MHz": 0.296}, "In": {"Vzz_1e21_V_per_m2": -5.04, "asymmetry": 0.0, "Vzz_axis": "along c", "isotope": "115In", "quadrupole_coupling_size_MHz": 94.1, "highest_NQR_line_MHz": 15.7}}}, "ground_state": {"method": "r²SCAN", "program": "dft", "energy_above_hull_meV_per_atom": 49, "magnetic_order": "none"}, "notes_on_the_results": {"notes": ["By Löwdin's projections, In's p orbital along the axis of Vzz holds 0.85 electrons, and the two across it 0.64 each on average. These counts move charge from anions to cations, so they compare only between sites with like neighbours, and to about 0.03 electron. In our tests such counts followed large changes of a gradient, but not always those of about 10%.", "At Ba1, Ba2, Ba3, Mg1 and Mg2, a coarser mesh of k-points may change the gradient by up to a quarter, or by 0.04 × 10²¹ V/m² where it is small.", "At Mg1 the asymmetry comes out as 0.00, and 25Mg's coupling and highest NQR line as 0.038 and 0.011 MHz. Only Vzz is given as a value, and it shows only that the gradient is near zero, since in a metal so small a one may be mostly the k-mesh's noise."]}, "run_times": {"this_property": ["r²SCAN single point with electric field gradients, 2 runs (10 atoms): 9 s (484 k-points) and 17 s (968 k-points) on 16 vCPUs (AMD EPYC).", "r²SCAN single point (10 atoms, 256 k-points): 29 s on 4 vCPUs (AMD EPYC).", "Together these used 8.9 vCPU-minutes."]}}